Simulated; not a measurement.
{"formula": "C13H11N3OS", "space_group": "P-1", "property": "relaxed structure and formation energy", "method": {"name": "r²SCAN+rVV10", "program": "dft", "known_error": "On molecular and organic crystals with hydrogen in our tests, none with a Hubbard U, it put 14 formation energies 0.1 eV per atom below their measured enthalpies, and made volumes 5% too small, on average. Its competing phases and elements may have used any of our builds. Put on one zero, their energies agreed within 0.13 meV per atom in nine of ten, but about one magnetic run in fifty ended in another state."}, "notes": ["The hull is built from a list of measured and predicted phases of these elements, in the same method. Most of those were relaxed by a learned potential and then loosely by DFT, which in a few left the potential's cell as it was.", "The formation energy leaves out zero-point energy, which matters with so much hydrogen, and in our tests those of compounds rich in N–H bonds lay 0.06 to 0.19 eV per atom below their measured enthalpies.", "The cohesive energy is relative to free atoms, and not to free molecules.", "An organic compound can lie far above the hull and still keep, since its bonds change only over high barriers.", "The groups are judged by their atoms' distances, and leave out bonds to metals.", "A label such as C1 counts that element's sites, in the structure's order.", "The formation energy is relative to graphite, H₂ molecules, O₂ molecules, N₂ molecules and orthorhombic S₈.", "Our list of phases has no other structure of this formula, so none was compared.", "In a crystal of molecules, the gap in r²SCAN+rVV10 was typically 35 to 45% narrower than by G₀W₀ in our tests."], "structure": {"cell": {"a": 8.519, "b": 8.656, "c": 9.075, "alpha": 91.08, "beta": 89.35, "gamma": 117}, "sites": [["C", "2i", 0.0029, 0.3143, 0.268], ["C", "2i", 0.0384, 0.4292, 0.8345], ["C", "2i", 0.0839, 0.6036, 0.7939], ["C", "2i", 0.1087, 0.857, 0.1361], ["C", "2i", 0.1197, 0.8643, 0.7275], ["C", "2i", 0.2723, 0.8792, 0.7864], ["C", "2i", 0.2731, 0.7192, 0.2593], ["C", "2i", 0.2769, 0.2853, 0.5394], ["C", "2i", 0.3163, 0.7801, 0.4031], ["C", "2i", 0.3749, 0.6597, 0.1787], ["C", "2i", 0.433, 0.2811, 0.6104], ["C", "2i", 0.464, 0.7807, 0.4674], ["C", "2i", 0.4801, 0.3421, 0.7548], ["H", "2i", 0.0961, 0.968, 0.6868], ["H", "2i", 0.1121, 0.1505, 0.9798], ["H", "2i", 0.1384, 0.3731, 0.3022], ["H", "2i", 0.1636, 0.2398, 0.6141], ["H", "2i", 0.2361, 0.827, 0.4641], ["H", "2i", 0.2395, 0.2062, 0.4386], ["H", "2i", 0.3071, 0.4182, 0.511], ["H", "2i", 0.3389, 0.6124, 0.0667], ["H", "2i", 0.4001, 0.9859, 0.8074], ["H", "2i", 0.4021, 0.3915, 0.8163], ["H", "2i", 0.4996, 0.8294, 0.5794], ["O", "2i", 0.2529, 0.7218, 0.8276], ["N", "2i", 0.0558, 0.2119, 0.9188], ["N", "2i", 0.1199, 0.715, 0.1927], ["N", "2i", 0.1467, 0.3862, 0.9037], ["S", "2i", 0.2641, 0.0633, 0.1355]], "relaxed_in": "r²SCAN+rVV10", "before_relaxation": {"source": "a measured one from the Crystallography Open Database", "space_group": "P-1", "cell": {"a": 8.566, "b": 8.776, "c": 9.537, "alpha": 91.8, "beta": 91.41, "gamma": 116.39}, "sites": [["C", "2i", 0.001, 0.3295, 0.2652], ["C", "2i", 0.0411, 0.4231, 0.839], ["C", "2i", 0.0839, 0.5929, 0.7972], ["C", "2i", 0.1047, 0.8555, 0.1323], ["C", "2i", 0.1198, 0.8446, 0.7302], ["C", "2i", 0.2665, 0.8612, 0.788], ["C", "2i", 0.2711, 0.7231, 0.258], ["C", "2i", 0.2816, 0.2802, 0.5357], ["C", "2i", 0.3083, 0.7737, 0.3975], ["C", "2i", 0.3779, 0.6746, 0.1835], ["C", "2i", 0.4382, 0.2776, 0.6085], ["C", "2i", 0.453, 0.7726, 0.4624], ["C", "2i", 0.4793, 0.3271, 0.7489], ["H", "2i", 0.0986, 0.9307, 0.693], ["H", "2i", 0.0997, 0.1534, 0.9671], ["H", "2i", 0.1166, 0.3799, 0.2989], ["H", "2i", 0.1833, 0.2317, 0.5942], ["H", "2i", 0.2367, 0.8082, 0.4473], ["H", "2i", 0.2558, 0.2149, 0.4482], ["H", "2i", 0.3059, 0.3956, 0.5182], ["H", "2i", 0.3539, 0.6432, 0.0884], ["H", "2i", 0.368, 0.9631, 0.7979], ["H", "2i", 0.4084, 0.3625, 0.7989], ["H", "2i", 0.4781, 0.8068, 0.5569], ["O", "2i", 0.2505, 0.7093, 0.8316], ["N", "2i", 0.0569, 0.2122, 0.9246], ["N", "2i", 0.1163, 0.718, 0.1889], ["N", "2i", 0.1485, 0.3835, 0.9093], ["S", "2i", 0.2591, 0.0576, 0.1353]]}}, "values": {"formation_energy_eV_per_atom": -0.025, "energy_above_hull_meV_per_atom": 256, "cohesive_energy_eV_per_atom": 5.07, "band_gap_eV": 2.98, "gap_is_direct": false, "least_direct_gap_eV": 3.04, "density_g_per_cm3": 1.43, "volume_Å3_per_atom": 10.28, "magnetic_order": "none", "covalent_groups_of_non_metals_per_formula_unit": {"C13H11N3OS": 1}, "dimensions_of_bonding": 0, "is_polar": false, "nearest_neighbours_Å": {"H–N": 1.03, "C–H": 1.08, "C–N": 1.31, "C–O": 1.35, "C–C": 1.36, "C–S": 1.67}, "neighbours": {"C1, C5, C9, C10, C12 and C13": "1 H at 1.08 to 1.09 Å and 2 C at 1.36 to 1.42 Å (C–C–C 106 to 121°)", "C2": "2 N at 1.31 and 1.38 Å and 1 C at 1.43 Å", "C3": "2 C at 1.37 and 1.43 Å and 1 O at 1.37 Å", "C4": "2 N at 1.35 and 1.38 Å (103° apart) and 1 S at 1.67 Å", "C6": "1 H at 1.08 Å, 1 O at 1.35 Å and 1 C at 1.36 Å (O–C–C 110°)", "C7": "2 C at 1.39 Å and 1 N at 1.43 Å", "C8": "3 H at 1.09 Å and 1 C at 1.50 Å", "C11": "3 C (2 at 1.40 and 1 at 1.50 Å)", "H1, H3, H4, H5, H6, H7, H8, H9, H10 and H11": "1 C at 1.08 to 1.09 Å", "H2": "1 N at 1.03 Å, facing 1 S at 2.28 Å (N–H···S 169°)", "O": "2 C at 1.35 and 1.37 Å (107° apart)", "N1": "1 H at 1.03 Å, 1 C at 1.35 Å and 1 N at 1.36 Å (C–N–N 114°)", "N2": "3 C (2 at 1.38 and 1 at 1.43 Å)", "N3": "1 C at 1.31 Å and 1 N at 1.36 Å (C–N–N 105°)", "S": "1 C at 1.67 Å"}, "lowest_mixture_of_other_formulas": [{"formula": "C", "share_of_atoms": 0.431}, {"formula": "(NH4)2S", "space_group": "Fm-3m", "share_of_atoms": 0.379, "formation_energy_eV_per_atom": -0.377, "structure_is_from": "OQMD"}, {"formula": "NH4CH2O2N", "space_group": "Ibam", "share_of_atoms": 0.19, "formation_energy_eV_per_atom": -0.731, "structure_is_from": "the Materials Project"}], "energy_above_that_mixture_meV_per_atom": 256}, "measured": ["Measured at 293 K: a = 8.566 Å, b = 8.776 Å, c = 9.537 Å, α = 91.80°, β = 91.41° and γ = 116.39° (Dege et al., Acta Crystallographica E, 2004; COD 2204000). The relaxed volume is 7.0% smaller. In the measured cell, the relaxed fractional coordinates put every atom but H within 0.18 Å of its measured place, and every H within 0.35 Å. A measured place of H is often rough, above all where it was found with X-rays, which hardly see H and put it too near the atom that it is bonded to."], "notes_on_the_results": {"notes": ["DFT reaches this structure both by itself and after a learned potential has taken the relaxation's first steps. No distortion of lower symmetry was looked for, except any that an order of spins or orbitals brings, so the crystal may be unstable against one.", "Its volume ends 7% smaller than in the measured structure from which it began. The calculation leaves out thermal and zero-point expansion.", "The strongest bonds, judged by their lengths, form separate C₁₃H₁₁ON₃S groups, and the shortest contact between those is H–H at 2.26 Å. Between atoms other than H it is C–N at 3.30 Å.", "No moments survive from a start with parallel spins.", "The band gap is indirect, from Γ to the zone-boundary point k = (0, 0.5, −0.5). The least direct gap lies at a point near k = (0.04, −0.34, 0.44). Here k is in the reciprocal axes of the conventional cell."]}, "run_times": {"relaxation_and_ground_state": ["The learned potential PET-MAD, first guess at the structure, which DFT may not use (58 atoms): 46 s on 4 vCPUs (AMD EPYC).", "r²SCAN+rVV10 single point, 2 runs (58 atoms, 3×3×3 k-mesh, spin-polarised): 24 to 29 s each on 16 vCPUs (Intel Xeon).", "r²SCAN+rVV10 relaxation, 4 runs (58 atoms): from 26 s (3×3×3 k-mesh, 2 steps) to 79 s (3×3×3 k-mesh, 16 steps) on 16 vCPUs (Intel Xeon), summing to 3.4 min.", "r²SCAN+rVV10 single point with band energies, 3 runs (58 atoms, 3×3×3 k-mesh): from 15 s (bands at 15 k-points) to 24 s (bands at 44 k-points) on 16 vCPUs, summing to 55 s.", "Together these used 87 vCPU-minutes."]}}